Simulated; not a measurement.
{"formula": "CaGaSnH", "space_group": "P3m1", "property": "band gap", "method": {"name": "HSE06, without phonons or spin–orbit coupling, but for the values that name the coupling", "program": "dft", "known_error": "In our tests on 27 semiconductors to which it gave under 1 eV, HSE06 missed the measured gap by 0.2 eV on average."}, "notes": ["HSE06's band edges were sought on its k-mesh, at points where the ground state's bands lie at or near their edges, and where its own levels pointed to a narrower gap. So a place that symmetry doesn't fix is usually taken from those bands, and is only rough.", "The change that spin–orbit coupling makes to the gap is from HSE06 made self-consistent with it.", "In our tests on 16 gaps under 4 eV, HSE06 with the coupling was 0.2 eV narrower than measured on average, and it can be 1 eV narrower in an ionic crystal.", "Coordinates of k are in the reciprocal axes of the conventional cell."], "values": {"band_gap_eV": 0.69, "gap_type": "indirect", "valence_top_at": "A", "conduction_bottom_at": "near k = (0.43, 0, 0.13)", "least_direct_gap_eV": 1.58, "least_direct_gap_at": "A", "band_gap_with_spin_orbit_eV": 0.53, "least_direct_gap_with_spin_orbit_eV": 1.39}, "structure": {"cell": {"a": 4.35, "c": 4.953}, "sites": [["Ca", "1a", 0, 0, 0], ["Ga", "1b", "1/3", "2/3", 0.387], ["Sn", "1c", "2/3", "1/3", 0.5513], ["H", "1b", "1/3", "2/3", 0.0438]], "relaxed_in": "r²SCAN", "starting_structure": "a calculated one from the Materials Project"}, "ground_state": {"method": "r²SCAN", "program": "dft", "energy_above_hull_meV_per_atom": 24, "band_gap_eV": 0.5, "band_gap_with_spin_orbit_eV": 0.35, "magnetic_order": "none"}, "run_times": {"this_property": ["HSE06 single point with band energies, 2 runs (4 atoms, bands at 2 k-points): 9 s (4×4×4 k-mesh) and 18 s (180 k-points) on 16 vCPUs (Intel Xeon).", "HSE06+SOC single point with band energies (4 atoms, 4×4×4 k-mesh, bands at 2 k-points): 42 s on 16 vCPUs (Intel Xeon).", "Together these used 18 vCPU-minutes."]}}